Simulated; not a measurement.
{"formula": "KAg5S3", "space_group": "P-62c", "property": "point defect", "of": {"defect": "interstitial H"}, "method": {"name": "DD-RSH-CAM supercell at one k-point, with the atoms held where r²SCAN left them after a search in PBEsol, and corrected for its size", "program": "VASP 6.6.1, with our DFT code for the band gap and the permittivities, and pydefect 0.10.1 for the correction", "known_error": "Hydrogen's levels were 0.13 eV from measured ones on average in eight semiconductors."}, "notes": ["Charges from +1 to −1 were calculated, in a supercell of 108 atoms whose images lie 13.4 Å apart. There, at one mean-value k-point, away from Γ, VASP relaxed twelve defect structures with PBEsol, and then, with r²SCAN, the best at each charge that the defect held. A relaxation stops, often at its first step in the second functional, once it is predicted to gain under 4 meV more in the first or 8 meV in the second, and that gain is counted. One that runs out of steps may have up to 50 meV left. The size correction (after Kumagai and Oba) uses a static permittivity of 8.8 to 10.4 by axis.", "VASP then ran DD-RSH-CAM on four of the defect's structures and on the perfect cell, with the atoms held. Those are the states that were stable in r²SCAN or might become so, and the hybrid hasn't tested any other charge. The valence-band top is the perfect cell's highest level, moved by r²SCAN's step from its k-point to the true top, and the gap of 1.8 eV is DD-RSH-CAM's by our DFT code. DD-RSH-CAM's share of exact exchange falls from 100% at short range to 15% at long range, which is the inverse of the crystal's electronic permittivity, and is half way between at 0.4 Å.", "Only its likeliest places were calculated, so a lower one may have been missed. Only the nearest neighbours are listed, so longer bonds may be left out.", "The remaining notes are on the crystal's structure and ground state.", "r²SCAN puts Cu's and Ag's filled d levels too high, so such a compound's gap is typically 0.6 to 1.1 eV too narrow, and can close."], "caution": "Some of these results are doubtful; see the notes after them.", "structure": {"cell": {"a": 13.358, "c": 7.929}, "sites": [["K", "2a", 0, 0, 0], ["K", "4f", "1/3", "2/3", 0.0006], ["Ag", "6g", 0.475, 0, 0], ["Ag", "6h", 0.3085, 0.0036, 0.25], ["Ag", "6h", 0.3574, 0.3579, 0.25], ["Ag", "12i", 0.1541, 0.8208, 0.0004], ["S", "6h", 0.0895, 0.8728, 0.25], ["S", "6h", 0.1167, 0.5397, 0.25], ["S", "6h", 0.449, 0.2239, 0.25]], "relaxed_in": "r²SCAN", "starting_structure": "a measured one from the Crystallography Open Database"}, "values": {"host_band_gap_eV": 1.81, "stable_charges": [1, -1], "further_charges_may_be_stable": true, "transition_levels": [{"charges": "+1/-1", "above_valence_band_eV": 1.71, "below_conduction_band_eV": 0.1}]}, "ground_state": {"method": "r²SCAN", "program": "our DFT code", "energy_above_hull_meV_per_atom": 0, "magnetic_order": "none"}, "notes_on_the_results": {"notes": ["As the Fermi level rises through the gap, the defect's charge goes from +1 to −1. (+1/−1) lies 1.71 eV above the valence-band top and 0.10 eV below the conduction-band bottom. It takes more than one electron at once, but there the charge 0 lies 0.07 eV higher by a hydrogen-like estimate, so near that a negative U isn't shown.", "Counting from the valence-band top, the study from r²SCAN's energies, in HSE06's gap of 1.2 eV, has (+1/0) shallow, about 0.026 eV from the conduction-band bottom by a hydrogen-like model.", "At a charge of +1, it has 1 S at 1.35 Å, and one Ag atom has moved 0.9 Å away from it. At a charge of −1, it has 5 Ag at 1.99 to 2.28 Å.", "A charge of 0 came out stable in r²SCAN, and here its energy is only an estimate, so the level that skips it may be false.", "The level (+1/−1) lies so near the conduction-band bottom that the charge −1 may not be stable."]}, "run_times": {"this_property": ["Our DFT code, r²SCAN DFPT permittivity and Born charges with their ground state (54 atoms, 36 k-points, 96-point k-mesh for the density and further k-points of its own for the field's response): 11 min on 16 vCPUs (Intel Xeon).", "Our DFT code, RPA@r²SCAN dielectric matrix at one q-point with its ground state (54 atoms, 1 k-point, 5,111 empty bands, 100 eV screening cutoff): 13 min on 16 vCPUs (Intel Xeon).", "Our DFT code, DD-RSH-CAM single point (54 atoms, 12 k-points): 19 min on 32 vCPUs (Intel Xeon).", "Our DFT code, r²SCAN single point (54 atoms, 12 k-points): 67 s on 4 vCPUs (Intel Xeon).", "Our DFT code, HSE06 single point, 2 runs (54 atoms, 12 k-points): 7.3 to 8.2 min each on 32 vCPUs (Intel Xeon).", "Our DFT code, r²SCAN single point with band energies (54 atoms, 36 k-points, bands at 4 k-points): 53 s on 16 vCPUs (Intel Xeon).", "Our DFT code, r²SCAN DFPT Γ-point phonons, permittivity and Born charges with their ground state (54 atoms, 36 k-points, 96-point k-mesh for the density and further k-points of its own for the field's response): 31 min on 16 vCPUs (Intel Xeon).", "pydefect, finite-size charge corrections, 14 runs: 2 to 7 s each on 4 vCPUs (AMD EPYC), summing to 39 s.", "Its runs, timed or not, include those on the perfect crystal, and the semilocal search for the defect's structures."]}}